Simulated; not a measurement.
{"formula": "Li3PuSe3", "space_group": "R-3", "property": "Bader charges", "method": {"name": "r²SCAN, with Bader's analysis of the density", "program": "our DFT code", "known_error": "In our tests on over 100 crystals, our DFT code's and VASP's mean charges of an element differed by 0.01 e in the median, and by about 0.3 e at most, in perchlorates, where our DFT code's match a calculation with all the electrons."}, "notes": ["A Bader charge is not an oxidation state: in a salt it's usually smaller, and in an alloy it also counts how the atoms share the space.", "Our own script averages the atoms' charges, and gives any maximum of the density on a bond between two like atoms of a non-metal or metalloid to those atoms.", "The values leave out spin–orbit coupling.", "The remaining notes are on the crystal's structure and ground state.", "A partly filled 5f shell has several states in r²SCAN, and a calculation can end in one that is up to 0.1 eV per atom above the lowest, with another gap and another ranking of the magnetic orders.", "r²SCAN puts the filled 5f levels of plutonium too high and the empty ones too low, so the real gap may be much wider than r²SCAN's.", "With spin–orbit coupling a gap in r²SCAN is usually too narrow, so it needn't be nearer the real one than the gap without.", "r²SCAN can choose the wrong magnetic order, or give one to a crystal that really has none."], "caution": "The crystal's structure or ground state is in some doubt; see the notes after the results.", "structure": {"cell": {"a": 7.39, "c": 20.487}, "sites": [["Li", "18f", 0.0086, 0.309, 0.1219], ["Pu", "6c", 0, 0, 0.3338], ["Se", "18f", 0.0037, 0.3609, 0.9157]], "relaxed_in": "r²SCAN", "starting_structure": "a calculated one from the Alexandria database"}, "values": {"mean_charges_e": {"Li": 0.88, "Pu": 1.74, "Se": -1.46}, "mean_basin_volumes_Å3": {"Li": 3.9, "Pu": 21.7, "Se": 42.3}}, "ground_state": {"method": "r²SCAN", "program": "our DFT code", "energy_above_hull_meV_per_atom": 16, "magnetic_order": "antiferromagnetic"}, "notes_on_the_results": {"notes": ["The remaining notes are on the crystal's structure and ground state.", "The ground state's moments on plutonium are the spins alone, without the orbital moments that spin–orbit coupling brings. The real moments on plutonium, and their order, may be quite different, or they may vanish.", "In its magnetic order, a distortion strains the crystal by up to 0.4%, which is averaged out in the structure that is given.", "The ground state's band edges weren't searched for again with spin–orbit coupling, so its gap with that may be too wide."]}, "run_times": {"this_property": ["Our DFT code, r²SCAN single point with Bader charges (28 atoms, 64 k-points, spin-polarised): 3.5 min on 16 vCPUs (Intel Xeon)."]}}